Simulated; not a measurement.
{"formula": "Ag2HgSnTe2Se2", "space_group": "Fmm2", "property": "Seebeck coefficient against doping and temperature", "of": {"carriers": "holes"}, "method": {"name": "Boltzmann equation at a constant relaxation time, on HSE06's bands with spin–orbit coupling, as our own script fitted them to its levels and r²SCAN's", "program": "The DFT code and BoltzTraP2 26.3.1", "known_error": "In our tests on five undoped semimetals at 300 K, it had the wrong sign in two, and missed the measured coefficients by 8 to 79 μV/K, while it gave another, Fe₂VAl, a false gap of about 1 eV. In later tests with the DFT code on ScAs and WSi₂, whose bands overlap by over 1 eV, it had the right signs, and missed their small coefficients by up to 7 μV/K. In our tests on 16 doped crystals with gaps under 1 eV in r²SCAN, it missed 66 measured coefficients by 20 μV/K in the median, and nine in ten by under 70."}, "notes": ["BoltzTraP2 interpolated the bands from 216 k-points that symmetry leaves distinct, and misses further points near the edges by about 5 meV.", "The undoped values hang on the gap, and the coefficient above all on the assumption that electrons and holes have the same relaxation time.", "Each mass is that of one parabolic band with as many holes and the same conductivity or Seebeck coefficient. Those are of the holes alone, and count the undoped crystal's own among them.", "The values without an axis are for grains of all orientations side by side.", "While one sign of carrier conducts, the coefficient depends on how the relaxation time changes with energy, and not on its length. The second set of values has scattering in proportion to the density of states, which in doped crystals missed measurements by more, nearly always falling short, and sometimes had the wrong sign.", "Doping only moves the Fermi level in the static crystal's bands, which is crude at 10²¹ per cm³. Phonon drag and polarons are left out, and whether the crystal can be so doped or so heated isn't calculated.", "The remaining notes are on the crystal's structure and ground state.", "r²SCAN+rVV10 puts Cu's and Ag's filled d levels too high, so such a compound's gap is typically 0.6 to 1.1 eV too narrow, and can close."], "caution": "Some of these results are doubtful; see the notes after them.", "values": {"net_doping_per_cm3": [1e+18, 1e+19, 1e+20, 1e+21], "seebeck_coefficient_microvolt_per_K": {"300 K": [267, 179, 88, 53], "600 K": [-48, 224, 168, 89], "900 K": [-65, 60, 226, 115]}, "seebeck_coefficient_with_scattering_by_density_of_states_microvolt_per_K": {"300 K": [9, 63, 25, 15], "600 K": [-162, -135, 32, 27], "900 K": [-99, -130, -53, 37]}, "seebeck_coefficient_by_axis_microvolt_per_K": {"a": {"300 K": [300, 188, 91, 58], "600 K": [31, 263, 173, 92], "900 K": [14, 153, 236, 116]}, "b": {"300 K": [175, 119, 64, 54], "600 K": [-154, 75, 145, 104], "900 K": [-159, -112, 189, 145]}, "c": {"300 K": [265, 196, 89, 35], "600 K": [-88, 208, 163, 69], "900 K": [-107, 1, 208, 98]}}, "conductivity_over_relaxation_time_1e18_per_ohm_m_s": {"300 K": [0.12, 0.88, 6.0, 38], "600 K": [0.57, 0.79, 5.4, 37], "900 K": [1.6, 1.4, 4.9, 36]}, "conductivity_over_relaxation_time_by_axis_1e18_per_ohm_m_s": {"a": {"300 K": [0.21, 1.7, 12, 83], "600 K": [0.82, 1.5, 11, 82], "900 K": [2.2, 2.3, 10, 79]}, "b": {"300 K": [0.075, 0.39, 1.5, 9.2], "600 K": [0.44, 0.33, 1.4, 9.2], "900 K": [1.2, 0.88, 1.3, 9.6]}, "c": {"300 K": [0.07, 0.54, 4.2, 22], "600 K": [0.45, 0.53, 3.7, 21], "900 K": [1.3, 1.1, 3.2, 20]}}, "undoped_seebeck_coefficient_microvolt_per_K": {"300 K": -131, "600 K": -92, "900 K": -77}, "undoped_seebeck_coefficient_with_scattering_by_density_of_states_microvolt_per_K": {"300 K": -261, "600 K": -148, "900 K": -94}, "undoped_seebeck_coefficient_by_axis_microvolt_per_K": {"a": {"300 K": -68, "600 K": -28, "900 K": -2}, "b": {"300 K": -196, "600 K": -164, "900 K": -161}, "c": {"300 K": -175, "600 K": -126, "900 K": -116}}, "undoped_conductivity_over_relaxation_time_1e18_per_ohm_m_s": {"300 K": 0.077, "600 K": 0.64, "900 K": 1.6}, "undoped_conductivity_over_relaxation_time_by_axis_1e18_per_ohm_m_s": {"a": {"300 K": 0.11, "600 K": 0.87, "900 K": 2.2}, "b": {"300 K": 0.069, "600 K": 0.53, "900 K": 1.3}, "c": {"300 K": 0.053, "600 K": 0.52, "900 K": 1.4}}, "undoped_carriers_of_each_sign_per_cm3": {"300 K": 1.7e+17, "600 K": 1.7e+18, "900 K": 6.1e+18}, "fermi_level_below_the_valence_band_top_eV": {"300 K": [-0.03, 0.04, 0.16, 0.38], "600 K": [-0.1, -0.02, 0.13, 0.36], "900 K": [-0.16, -0.1, 0.07, 0.34]}, "conductivity_mass_in_electron_masses": {"300 K": [0.27, 0.32, 0.47, 0.74], "600 K": [0.41, 0.43, 0.52, 0.75], "900 K": [0.53, 0.54, 0.59, 0.78]}, "seebeck_mass_in_electron_masses": {"300 K": [0.3, 0.37, 0.67, 1.8], "600 K": [0.55, 0.58, 0.79, 1.6], "900 K": [0.82, 0.83, 0.96, 1.4]}, "highest_power_factor_over_relaxation_time_1e10_W_per_m_K2_s": {"300 K": 11, "600 K": 29, "900 K": 48}, "doping_at_that_power_factor_per_cm3": {"300 K": 1e+21, "600 K": 1e+21, "900 K": 9e+20}, "seebeck_coefficient_at_that_power_factor_microvolt_per_K": {"300 K": 53, "600 K": 89, "900 K": 119}, "with_a_coefficient_of_at_least_100_microvolt_per_K": {"highest_power_factor_over_relaxation_time_1e10_W_per_m_K2_s": {"300 K": 4.6, "600 K": 28}, "doping_at_that_power_factor_per_cm3": {"300 K": 7e+19, "600 K": 7e+20}, "seebeck_coefficient_at_that_power_factor_microvolt_per_K": {"300 K": 101, "600 K": 101}}, "gap_of_these_bands_eV": 0.12}, "structure": {"cell": {"a": 8.687, "b": 8.952, "c": 12.519}, "sites": [["Ag", "8b", 0.25, 0.25, 0], ["Hg", "4a", 0, 0, 0.2336], ["Sn", "4a", 0, 0, 0.7296], ["Te", "8c", 0, 0.2447, 0.8641], ["Se", "8d", 0.2409, 0, 0.6086]], "relaxed_in": "r²SCAN+rVV10", "starting_structure": "a calculated one from the Open Quantum Materials Database"}, "ground_state": {"method": "r²SCAN+rVV10", "program": "dft", "energy_above_hull_meV_per_atom": 47, "magnetic_order": "none"}, "notes_on_the_results": {"notes": ["The bands are r²SCAN's, corrected by a fit to HSE06's own levels at 61 k-points. Near the edges the fit misses a point that is left out of it by about 26 meV, on average.", "The bands have a gap of 0.12 eV, against an overlap of 0.01 eV in r²SCAN with spin–orbit coupling. A narrow gap or an overlap can change much with the method, and these results with it. HSE06 was made self-consistent on a thin k-mesh, which can widen a narrow gap by about 0.05 eV.", "Within 0.3 eV of their top, the valence bands have maxima at a point near k = (0, 0.06, 0) (2 valleys, in one spin–orbit branch) and at the zone-boundary point k = (1, 0, 0) (one valley, in one spin–orbit branch, 0.30 eV lower). Here k is in the reciprocal axes of the conventional cell. Near the valence band's top the fit misses one of HSE06's own levels by 51 meV, so a valley there may be only the fit's, and the holes' masses and coefficients may be well off. Near the conduction band's bottom the fit misses one of HSE06's own levels by 44 meV. Valleys with a barrier of under 15 meV between them count as one. Where the coupling parts the spins, a valley that is named for a point may lie beside it.", "If the real crystal has a gap, even HSE06 may leave it too narrow or closed, since the structure was relaxed without one, which can move the bonds that set it.", "The undoped crystal's own electrons and holes change the coefficient by 10 μV/K or more up to 10¹⁸ per cm³ at 300 K, up to 10¹⁹ at 600 K and up to 10²⁰ at 900 K, and the second set's often at heavier doping and lower temperature too. Those values, of which some even have their sign reversed, hang on the gap, and on giving electrons and holes the same relaxation time.", "The highest power factor is sought among the dopings of 10¹⁷ to 10²¹ per cm³ that give the coefficient the carriers' own sign, and leave the Fermi level within 0.5 eV of the gap. At 300 and 600 K it is still rising at one of those limits. At 300 and 600 K its coefficient is under 100 μV/K in size, so the carriers' own conduction of heat would leave a poor thermoelectric."]}, "run_times": {"this_property": ["r²SCAN single point, 2 runs (8 atoms): 11 s (45 k-points) and 42 s (400 k-points) on 4 vCPUs (AMD EPYC).", "r²SCAN single point with band energies, 2 runs (8 atoms, 200 k-points): 19 s (bands at 161 k-points) and 36 s (bands at 504 k-points) on 16 vCPUs (AMD EPYC).", "r²SCAN single point with band energies, 2 runs (8 atoms, 200 k-points): 28 s (bands at 12 k-points) and 28 s (bands at 14 k-points) on 4 vCPUs (AMD EPYC).", "r²SCAN+SOC single point with band energies, 7 runs (8 atoms, 245 k-points): from 27 s (bands at 7 k-points) to 76 s (bands at 104 k-points) on 16 vCPUs (AMD EPYC), summing to 5.5 min.", "Gaussian-process model of a hybrid's correction to the bands, 5 runs: 1 to 2 s each on 4 vCPUs (AMD EPYC), summing to 9 s.", "HSE06+SOC single point with band energies, 4 runs (8 atoms, 16 k-points, light settings): from 2.0 min (bands at 12 k-points) to 2.8 min (bands at 18 k-points) on 16 vCPUs (AMD EPYC), summing to 9.6 min.", "BoltzTraP2, band interpolation and Boltzmann transport (8 atoms, 8 bands, 216 irreducible k-points): 10 s on 4 vCPUs (AMD EPYC).", "BoltzTraP2, band interpolation and search for valleys (8 atoms, 8 bands, 216 irreducible k-points): 8 s on 4 vCPUs (AMD EPYC).", "Together these used 4.4 vCPU-hours."]}}